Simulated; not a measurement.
{"formula": "Hf0.875V0.125O2", "space_group": "P2_1/c", "property": "random alloy", "of": {"alloy": "Hf1-xVxO2", "x": 0.125}, "method": {"name": "r²SCAN on a special quasirandom cell of 48 atoms, at 0 K and without the entropy of mixing; the gap is HSE06's without spin–orbit coupling, from that cell's highest filled level to its lowest empty one", "program": "The DFT code, and icet 4.0 for the arrangement", "known_error": "In our tests on seven magnetic oxides of Ti or V, HSE06's gap was 0.9 to 2.2 eV wider than the measured one."}, "notes": ["The gap is that of one small arrangement, whose outermost levels may lie on a few atoms, so it can differ in a larger cell.", "In our tests two codes' mixing energies differed by up to 1.3 meV per atom, which here would be 0.04 eV in the interaction parameter.", "Without a U, r²SCAN's gap in a compound with moments on an open d shell can be several times too narrow, or missing.", "HSE06 can hold up the moments of an open d shell, and open a false gap in a compound that is really a metal, or make a real gap far too wide.", "r²SCAN can choose the wrong magnetic order for an end member, or give one to a crystal that really has none.", "The cell holds only 2 V atoms, so it is a rough stand-in for a random alloy.", "The distances are means over each shared site's 7 nearest atoms.", "The formation energy is relative to hcp Hf, bcc V and O₂ molecules."], "values": {"band_gap_eV": 2.91, "mixing_energy_meV_per_atom": 23.3, "interaction_parameter_eV_per_shared_site": 0.639, "formation_energy_eV_per_atom": -3.623, "net_spin_moment_μB_per_atom": 0.04, "mean_sizes_of_spin_moments_in_atomic_spheres_μB": {"V": 0.82}, "density_g_per_cm3": 9.54, "volume_Å3_per_atom": 11.29, "volume_above_vegards_law_percent": 0.7, "mean_nearest_neighbour_distances_Å": {"Hf–O": 2.14, "V–O": 2.07}}, "structure": {"cell": {"a": 5.066, "b": 5.142, "c": 5.272, "beta": 99.47}, "sites": [[{"Hf": 0.875, "V": 0.125}, "4e", 0.2241, 0.0438, 0.292], ["O", "4e", 0.0514, 0.7431, 0.5236], ["O", "4e", 0.4337, 0.1715, 0.6519]], "relaxed_in": "r²SCAN", "starting_structure": "one between the relaxed HfO2 and VO2, both begun in the structure of HfO2, which is a measured one from the Crystallography Open Database"}, "ground_state": {"method": "r²SCAN", "program": "dft", "energy_above_hull_meV_per_atom": 34}, "notes_on_the_results": {"notes": ["Among measured and predicted phases the hull is of HfO2 (P2_1/c) and VO2 (C2/m), and lies 11 meV per atom below the end members in this structure, from which the mixing energy is taken.", "The cell's spins were started in the ferromagnetic order that was found for VO2. No other start was tried, so a lower state may exist, and a real alloy's spins may be disordered. The mixing energy is taken from each end member's own lowest state, which for HfO2 has no moments.", "The structure is the supercell's average, in HfO2's symmetry, and the atoms lie up to 0.16 Å from its sites. A learned potential took the relaxation's first steps, and DFT finished it."]}, "run_times": {"this_property": ["r²SCAN single point, 3 runs (12 atoms): from 9 s (48 k-points) to 20 s (280 k-points) on 4 vCPUs (Intel Xeon), summing to 43 s.", "r²SCAN relaxation (12 atoms, 72 k-points, 6 steps): 15 s on 4 vCPUs (Intel Xeon).", "r²SCAN single point with band energies (12 atoms, 72 k-points, bands at 147 k-points): 8 s on 16 vCPUs (Intel Xeon).", "r²SCAN single point with band energies, 3 runs (12 atoms, 72 k-points): from 9 s (bands at 10 k-points) to 12 s (bands at 11 k-points) on 4 vCPUs (Intel Xeon), summing to 32 s.", "r²SCAN+SOC single point with band energies (12 atoms, 48 k-points, bands at 15 k-points): 9 s on 16 vCPUs (Intel Xeon).", "The learned potential PET-OMat, first guess at the structure, which DFT may not use (12 atoms): 10 s on 4 vCPUs (AMD EPYC).", "r²SCAN single point, 6 runs (12 atoms): from 9 s (160 k-points, light settings) to 19 s (160 k-points, spin-polarised, light settings) on 4 vCPUs (AMD EPYC), summing to 87 s.", "r²SCAN single point, 12 runs (spin-polarised): from 6 s (12 atoms, 160 k-points, light settings) to 6.1 min (48 atoms, 180 k-points) on 16 vCPUs (AMD EPYC), summing to 8.3 min.", "r²SCAN relaxation, 4 runs (spin-polarised): from 16 s (12 atoms, 320 k-points, 7 steps) to 11 min (48 atoms, 80 k-points, 7 steps) on 16 vCPUs (AMD EPYC), summing to 11 min.", "r²SCAN single point with band energies, 6 runs (spin-polarised): from 15 s (12 atoms, 784 k-points, bands at 30 k-points) to 15 min (48 atoms, 180 k-points, bands at 179 k-points) on 16 vCPUs (AMD EPYC), summing to 24 min.", "The learned potential PET-OMat, relaxations of the shaken end members, with the choice of their supercell (48 atoms): 49 s on 4 vCPUs (AMD EPYC).", "icet and the learned potential PET-OMat, search for a special quasirandom structure, and its relaxation to start DFT from (48 atoms): 31 s on 4 vCPUs (AMD EPYC).", "HSE06 single point (48 atoms, 12 k-points, spin-polarised): 4.5 min on 16 vCPUs (AMD EPYC).", "Together these used 13 vCPU-hours.", "Of these, the runs added for a random alloy's supercell (methods run: r²SCAN, a learned potential, HSE06) used 13 vCPU-hours.", "A calculation may also rest on runs that weren't added for it.", "Its runs, timed or not, include those on its pure end members."]}}